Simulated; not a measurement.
{"formula": "Sc6Fe2Zn", "space_group": "Immm", "property": "relaxed structure and formation energy", "method": {"name": "r²SCAN", "program": "dft", "known_error": "On magnetic metals in our tests, it missed measured formation enthalpies by 0.08 eV per atom and volumes by 2% on average. Its competing phases and elements may have used any of our builds. Put on one zero, their energies agreed within 0.13 meV per atom in nine of ten, but about one magnetic run in fifty ended in another state."}, "notes": ["A learned potential took the relaxation's first steps, and DFT finished it. No distortion of lower symmetry was looked for, except any that an order of spins or orbitals brings, so the crystal may be unstable against one.", "The hull is built from a list of measured and predicted phases of these elements, in the same method. Most of those were relaxed by a learned potential and then loosely by DFT, which in a few left the potential's cell as it was.", "In our tests the cohesive energies of 22 transition metals missed by 0.4 eV per atom on average, and a compound carries its elements' errors in proportion.", "The states at the Fermi level are averaged over about 0.1 eV.", "A label such as Sc1 counts that element's sites, in the structure's order.", "The formation energy is relative to hcp Sc (ferromagnetic in r²SCAN, unlike the real metal; the moments lower that metal by about 40 meV per Sc atom), ferromagnetic bcc Fe and hcp Zn.", "Our list of phases has no other structure of this formula, so none was compared.", "r²SCAN puts the magnetic metals Cr, Fe and Co too low in energy beside many of their compounds, so one that has been made can seem unstable, most of all where that element is among its competing phases. In our tests, the formation energies of CoSb, Co₂P, Zr₂Co, HfCo₂, FeGe, FeSi and Cr₃Si lay about 0.1 to 0.2 eV per atom above measured ones, but those of Pt's alloys with Cr or Fe (CrPt₃, FePt, FePt₃ and Fe₃Pt) lay about as far below.", "r²SCAN can give a metal moments that are too large, or that the real one lacks, and can choose the wrong order."], "values": {"formation_energy_eV_per_atom": -0.083, "energy_above_hull_meV_per_atom": 70, "cohesive_energy_eV_per_atom": 3.97, "band_gap_eV": 0.0, "states_at_fermi_level_per_eV_per_atom": 0.89, "unenhanced_sommerfeld_coefficient_mJ_per_K2_per_mol_of_atoms": 2.09, "density_g_per_cm3": 4.1, "volume_Å3_per_atom": 20.1, "magnetic_order": "ferromagnetic", "kind_of_order_is_decided_in_this_method": true, "net_moment_μB_per_formula_unit": 1.88, "dimensions_of_bonding": 3, "is_polar": false, "nearest_neighbours_Å": {"Fe–Fe": 2.2, "Sc–Fe": 2.63, "Sc–Zn": 2.84}, "neighbours": {"Sc1": "2 Fe at 2.68 and 2.93 Å, 2 Zn at 2.84 and 2.97 Å and 9 Sc at 3.22 to 3.49 Å", "Sc2": "3 Fe (1 at 2.63 and 2 at 2.76 Å), 1 Zn at 3.10 Å and 9 Sc at 3.22 to 3.37 Å", "Sc3": "3 Fe (2 at 2.77 and 1 at 2.97 Å), 2 Zn at 2.94 and 3.41 Å and 9 Sc at 3.18 to 3.36 Å", "Fe1": "1 Fe at 2.29 Å, 8 Sc (2 at 2.68, 4 at 2.76 and 2 at 2.97 Å) and 1 Zn at 3.22 Å", "Fe2": "1 Fe at 2.20 Å and 8 Sc (2 at 2.63, 4 at 2.77 and 2 at 2.93 Å)", "Zn1": "12 Sc (4 at 2.97, 4 at 3.10 and 4 at 3.41 Å) [icosahedron]", "Zn2": "8 Sc (4 at 2.84 and 4 at 2.94 Å) and 2 Fe at 3.22 Å"}, "lowest_mixture_of_other_formulas": [{"formula": "ScFe2", "space_group": "Fd-3m", "share_of_atoms": 0.333, "formation_energy_eV_per_atom": -0.164, "structure_is_from": "the Materials Project"}, {"formula": "Sc2Zn", "space_group": "Pnma", "share_of_atoms": 0.333, "formation_energy_eV_per_atom": -0.295, "structure_is_from": "OQMD"}, {"formula": "Sc", "share_of_atoms": 0.333}], "energy_above_that_mixture_meV_per_atom": 70}, "structure": {"cell": {"a": 8.922, "b": 8.736, "c": 9.285}, "sites": [["Sc", "8l", 0, 0.3003, 0.241], ["Sc", "8m", 0.2081, 0, 0.1815], ["Sc", "8n", 0.2778, 0.3179, 0], ["Fe", "4g", 0, 0.1313, 0], ["Fe", "4i", 0, 0, 0.3817], ["Zn", "2b", 0, 0.5, 0.5], ["Zn", "2d", 0.5, 0, 0.5]], "relaxed_in": "r²SCAN", "before_relaxation": {"source": "a calculated one from the Alexandria database", "space_group": "Immm", "cell": {"a": 8.662, "b": 8.716, "c": 9.336}, "sites": [["Sc", "8l", 0, 0.3007, 0.2437], ["Sc", "8m", 0.1882, 0, 0.172], ["Sc", "8n", 0.2783, 0.3173, 0], ["Fe", "4g", 0, 0.172, 0], ["Fe", "4i", 0, 0, 0.384], ["Zn", "2b", 0, 0.5, 0.5], ["Zn", "2d", 0.5, 0, 0.5]]}}, "run_times": {"relaxation_and_ground_state": ["The learned potential PET-OMat, first guess at the structure, which DFT may not use (18 atoms): 7 s on 4 vCPUs (AMD EPYC).", "r²SCAN single point, 2 runs (18 atoms): 16 s (5×5×5 k-mesh, light settings) and 26 s (3×3×3 k-mesh, spin-polarised) on 4 vCPUs (AMD EPYC).", "r²SCAN single point, 30 runs (spin-polarised): from 16 s (18 atoms, 5×5×5 k-mesh, light settings) to 1.9 min (36 atoms, 96 k-points, light settings) on 16 vCPUs, summing to 25 min.", "r²SCAN relaxation, 3 runs (spin-polarised): from 57 s (18 atoms, 108 k-points, 8 steps) to 2.7 min (72 atoms, 36 k-points, 5 steps) on 16 vCPUs, summing to 5.0 min.", "r²SCAN single point, 2 runs (18 atoms, spin-polarised, light settings): 35 s (128 k-points) and 36 s (108 k-points) on 16 vCPUs (AMD EPYC).", "r²SCAN single point with band energies (18 atoms, 256 k-points, bands at 102 k-points, spin-polarised): 63 s on 16 vCPUs (AMD EPYC).", "Together these used 8.6 vCPU-hours."]}}